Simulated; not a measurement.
{"formula": "TiFe2Ir", "space_group": "F-43m", "property": "magnetic moments under pressure", "method": {"name": "r²SCAN, from cells of slightly less and more volume with the shape and atoms relaxed, at 0 K", "program": "dft", "known_error": "In our tests of r²SCAN on three strongly magnetic metals, the net moment's fall with pressure was within 12% of the measured one in two of them, but three times too small in YFe₂, and in 29 crystals whose d ln m/d ln V was 1 or more, another meta-GGA found no magnetic order in half, and typically differed by a factor of two in the rest."}, "notes": ["The values leave out spin–orbit coupling.", "The remaining notes are on the crystal's structure and ground state.", "r²SCAN puts the magnetic metals Cr, Fe and Co too low in energy beside many of their compounds, so one that has been made can seem unstable, most of all where that element is among its competing phases.", "r²SCAN can give a metal moments that are too large, or that the real one lacks, and can choose the wrong order."], "structure": {"cell": {"a": 5.983}, "sites": [["Ti", "4a", 0, 0, 0], ["Fe", "4b", 0.5, 0.5, 0.5], ["Fe", "4c", 0.25, 0.25, 0.25], ["Ir", "4d", 0.75, 0.75, 0.75]], "relaxed_in": "r²SCAN", "starting_structure": "a calculated one from the Open Quantum Materials Database"}, "values": {"log_moment_slope_with_log_volume": 1.09, "hydrostatic_bulk_modulus_GPa": 199}, "ground_state": {"method": "r²SCAN", "program": "dft", "energy_above_hull_meV_per_atom": 51, "magnetic_order": "ferromagnetic"}, "notes_on_the_results": {"notes": ["With 2% less and more volume (steps of 0.02 in ln V), and the shape and atoms relaxed, in the same magnetic order, the pressure changes by +4.21 and −3.74 GPa, which is a bulk modulus of 199 GPa.", "The integral of the spin density's size, which is 1.75 μB per atom, changes by −2.05% when squeezed and by +2.31% when stretched, so d ln m/d ln V is 1.09. The net moment changes by −0.029 and +0.049 μB per formula unit."]}, "run_times": {"this_property": ["r²SCAN relaxation in a fixed cell, 3 runs (4 atoms, 16×16×16 k-mesh, spin-polarised, 1 step): 9 to 12 s each on 16 vCPUs (Intel Xeon), summing to 33 s."]}}